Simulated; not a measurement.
{"formula": "WB2", "space_group": "Pmmn", "property": "relaxed structure and formation energy", "method": {"name": "r²SCAN", "program": "our DFT code", "known_error": "On alloys and other crystals with few anions or none in our tests, it missed measured formation enthalpies by 0.05 eV per atom and volumes by 1.5% on average. Its competing phases and elements may have used any of our builds. Put on one zero, their energies agreed within 0.13 meV per atom in nine of ten, but about one magnetic run in fifty ended in another state."}, "notes": ["A learned potential took the relaxation's first steps, and DFT finished it. No distortion of lower symmetry was looked for, except any that an order of spins or orbitals brings, so the crystal may be unstable against one.", "The values with spin–orbit coupling rest on a further run, with no atom moved. All the others leave it out. In our tests on six compounds, our DFT code and VASP differed by 0.01 eV per atom on average in the coupling's effect on the formation energy.", "The hull is built from a list of measured and predicted phases of these elements, in the same method. Most of those were relaxed by a learned potential and then loosely by DFT, which in a few left the potential's cell as it was.", "In our tests the cohesive energies of 22 transition metals missed by 0.4 eV per atom on average, and a compound carries its elements' errors in proportion.", "The states at the Fermi level are averaged over about 0.1 eV.", "The formation energy is relative to bcc W and α-rhombohedral B."], "values": {"formation_energy_eV_per_atom": -0.355, "energy_above_hull_meV_per_atom": 13, "cohesive_energy_eV_per_atom": 7.14, "band_gap_eV": 0.0, "states_at_fermi_level_per_eV_per_atom": 0.14, "unenhanced_sommerfeld_coefficient_mJ_per_K2_per_mol_of_atoms": 0.33, "density_g_per_cm3": 11.94, "volume_Å3_per_atom": 9.52, "magnetic_order": "none", "formation_energy_with_spin_orbit_eV_per_atom": -0.344, "band_gap_with_spin_orbit_eV": 0.0, "states_at_fermi_level_with_spin_orbit_per_eV_per_atom": 0.13, "dimensions_of_bonding": 3, "is_polar": false, "nearest_neighbours_Å": {"B–B": 1.79, "W–B": 2.27}, "neighbours": {"W": "8 B (2 at 2.27, 2 at 2.31 and 4 at 2.32 Å) and 6 W (2 at 2.92 and 4 at 2.93 Å)", "B": "3 B (1 at 1.79 and 2 at 1.83 Å) and 4 W (1 at 2.27, 1 at 2.31 and 2 at 2.32 Å)"}, "lowest_mixture_of_other_formulas": [{"formula": "WB3", "space_group": "R-3m", "share_of_atoms": 0.667, "formation_energy_eV_per_atom": -0.312, "structure_is_by_analogy": true}, {"formula": "WB", "space_group": "I4_1/amd", "share_of_atoms": 0.333, "formation_energy_eV_per_atom": -0.379, "structure_is_from": "the Materials Project"}], "energy_above_that_mixture_meV_per_atom": -20}, "measured": ["Measured on WB2 (P63/mmc): band gap 0 eV (metallic, no gap).", "Measured on WB2 (hexagonal): density 12.75 g/cm³.", "Measured on B2W (P6/mmm): volume 8.03 Å³/atom (diffraction)."], "structure": {"origin_choice": 2, "cell": {"a": 2.917, "b": 4.649, "c": 4.214}, "sites": [["W", "2a", 0.25, 0.25, 0.1211], ["B", "4e", 0.25, 0.0573, 0.6157]], "relaxed_in": "r²SCAN", "before_relaxation": {"source": "a calculated one from the Open Quantum Materials Database", "space_group": "Pmmn", "origin_choice": 2, "cell": {"a": 2.927, "b": 4.654, "c": 4.23}, "sites": [["W", "2a", 0.25, 0.25, 0.1207], ["B", "4e", 0.25, 0.0569, 0.6152]]}}, "notes_on_the_results": {"notes": ["The crystal lies 13 meV per atom above another structure of this formula, one from our own calculations in space group P6_3/mmc. That structure has a formation energy of −0.367 eV per atom and 9.5 Å³ per atom, and is listed with 6 atoms in its primitive cell. On its own mesh of k-points, that structure's gap is zero in r²SCAN.", "Another structure of this formula, a measured one (COD 1510852) in space group P6_3/mmc, lies 21 meV per atom above the crystal.", "No lower state came from starting with parallel spins.", "Its electrons could fill whole bands, but these overlap the next by at least 1.40 eV."]}, "run_times": {"relaxation_and_ground_state": ["The learned potential PET-MAD, first guess at the structure, which DFT may not use (6 atoms): 12 s on 4 vCPUs (AMD EPYC).", "Our DFT code, r²SCAN single point, 5 runs (6 atoms): from 7 s (160 k-points, spin-polarised) to 14 s (1,512 k-points) on 4 vCPUs (AMD EPYC), summing to 49 s.", "Our DFT code, r²SCAN relaxation (6 atoms, 648 k-points, 7 steps): 15 s on 4 vCPUs (AMD EPYC).", "Our DFT code, r²SCAN single point with band energies (6 atoms, 756 k-points, bands at 584 k-points): 5 s on 16 vCPUs (AMD EPYC).", "Our DFT code, r²SCAN single point with density of states (6 atoms, 432 k-points, 3,456-point k-mesh for the density of states): 10 s on 4 vCPUs (AMD EPYC).", "Our DFT code, r²SCAN+SOC single point with density of states (6 atoms, 432 k-points, 3,456-point k-mesh for the density of states): 16 s on 16 vCPUs (AMD EPYC).", "Together these used 11 vCPU-minutes."]}}